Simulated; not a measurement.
{"formula": "C10H6N2O4Se2", "space_group": "P2_1/c", "property": "Bader charges", "method": {"name": "r²SCAN+rVV10, with Bader's analysis of the density", "program": "our DFT code", "known_error": "In our tests on over 100 crystals, our DFT code's and VASP's mean charges of an element differed by 0.01 e in the median, and by about 0.3 e at most, in perchlorates, where our DFT code's match a calculation with all the electrons."}, "notes": ["Sites are numbered by element in the order of the structure's list, and are given only where an element's atoms differ by 0.05 e or more.", "A Bader charge is not an oxidation state: in a salt it's usually smaller, and in an alloy it also counts how the atoms share the space.", "Our own script averages the atoms' charges, and gives any maximum of the density on a bond between two like atoms of a non-metal or metalloid to those atoms."], "caution": "The crystal's structure or ground state is in some doubt; see the notes after the results.", "values": {"mean_charges_e": {"C": 0.59, "H": 0.07, "O": -1.2, "N": -1.29, "Se": 0.53}, "charges_of_unlike_sites_e": {"C1": -0.24, "C2": 1.54, "C3": -0.22, "C4": 1.54, "C5": 0.34}, "mean_basin_volumes_Å3": {"C": 8.2, "H": 6.6, "O": 18.6, "N": 11.3, "Se": 27.7}}, "structure": {"cell": {"a": 8.842, "b": 5.138, "c": 14.656, "beta": 123.61}, "sites": [["C", "4e", 0.0361, 0.1825, 0.0915], ["C", "4e", 0.0943, 0.1557, 0.6901], ["C", "4e", 0.1635, 0.0005, 0.1197], ["C", "4e", 0.3069, 0.0304, 0.2389], ["C", "4e", 0.3492, 0.167, 0.8865], ["H", "4e", 0.2492, 0.1437, 0.9073], ["H", "4e", 0.4482, 0.1859, 0.4389], ["H", "4e", 0.4181, -0.0173, 0.8967], ["O", "4e", 0.0147, 0.5286, 0.1961], ["O", "4e", 0.4385, 0.6079, 0.7946], ["N", "4e", 0.2585, 0.2448, 0.2745], ["Se", "4e", 0.1866, 0.7366, 0.0393]], "relaxed_in": "r²SCAN+rVV10", "starting_structure": "a measured one from the Crystallography Open Database"}, "ground_state": {"method": "r²SCAN+rVV10", "program": "our DFT code", "energy_above_hull_meV_per_atom": 301, "magnetic_order": "none"}, "notes_on_the_results": {"notes": ["The remaining notes are on the crystal's structure and ground state.", "Its volume ends 7% smaller than in the measured structure from which it began. The calculation leaves out thermal and zero-point expansion.", "In our tests on crystals of molecules, so narrow a gap in r²SCAN+rVV10 was typically 25 to 40% narrower than HSE06's, which may itself be too narrow."]}, "run_times": {"this_property": ["Our DFT code, r²SCAN+rVV10 single point with Bader charges (48 atoms, 72 k-points): 23 s on 16 vCPUs (AMD EPYC)."]}}